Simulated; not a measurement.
{"formula": "SrBiCuS3", "space_group": "P2_1/m", "property": "refractive index and optical absorption", "method": {"name": "r²SCAN with spin–orbit coupling, by independent particles, with the shift that would give HSE06's gap without the coupling, and without excitons, local fields or phonons", "program": "dft", "known_error": "In our tests it missed 15 measured gaps of compounds of Tl, Pb or Bi by 0.4 eV on average, mostly too low, and eight refractive indices were 4% too high."}, "notes": ["Each transition is smeared by 0.1 eV, which limits how well an onset is placed.", "The remaining notes are on the crystal's structure and ground state.", "The ground state's two gaps alone don't show whether spin–orbit coupling has inverted the bands.", "r²SCAN puts Cu's and Ag's filled d levels too high, so such a compound's gap is typically 0.6 to 1.1 eV too narrow, and can close.", "With spin–orbit coupling a gap in r²SCAN is usually too narrow, unless the bands are inverted, so it needn't be nearer the real one than the gap without."], "caution": "Some of these results are doubtful; see the notes after them.", "values": {"refractive_index_at_long_wavelengths": 2.83, "electronic_permittivity": 8.02, "refractive_index_at_589_nm": 3.25, "refractive_index_at_589_nm_by_polarisation": {"at 22° from a": 3.08, "along b": 3.23, "at 35° from c": 3.42}, "birefringence_at_long_wavelengths": 0.212, "birefringence_at_589_nm": 0.341, "abbe_number": null, "onset_of_direct_absorption_at_1_per_μm_eV": 1.51, "onset_above_band_gap_eV": 0.3, "onset_of_direct_absorption_at_10_per_μm_eV": 2.5, "direct_absorption_at_589_nm_per_μm": 3.4, "efficiency_of_an_ideal_solar_cell_0.5_μm_thick_by_direct_absorption_percent": 25.1}, "structure": {"cell": {"a": 8.471, "b": 3.974, "c": 8.665, "beta": 102.6}, "sites": [["Sr", "2e", 0.178, 0.25, 0.2358], ["Bi", "2e", 0.6661, 0.25, 0.1688], ["Cu", "2e", 0.08, 0.25, 0.5825], ["S", "2e", 0.1057, 0.25, 0.8637], ["S", "2e", 0.5728, 0.25, 0.8331], ["S", "2e", 0.7949, 0.25, 0.4936]], "relaxed_in": "r²SCAN", "starting_structure": "a calculated one from the Alexandria database"}, "ground_state": {"method": "r²SCAN", "program": "dft", "energy_above_hull_meV_per_atom": 15, "magnetic_order": "none"}, "notes_on_the_results": {"notes": ["Every transition is moved up by 0.68 eV, which without the coupling would make the least direct gap 1.88 eV, as in HSE06. The coupling narrows r²SCAN's least direct gap by 0.65 eV, to 0.56 eV, which the shift makes 1.24 eV. It narrows r²SCAN's band gap by 0.66 eV, and the same change turns the 1.87 eV in HSE06 into 1.21 eV.", "The absorption at 589 nm is rough: near that height above the edge, a sum on this k-mesh without the coupling is up to 70% off the converged absorption. The absorption that is given below without the coupling is the converged one.", "Some polarisation reaches 1 per μm at 1.46 eV, and at 1.76 eV all of them do, a spread of 0.31 eV. The first polarisation lies at 33° from c and the last at 33° from a, 78° apart.", "Up to 8 eV, the mean ε₂, smoothed by 0.1 eV, has a peak of 11 at 5.0 eV.", "Light of 589 nm lies above the direct gap, so the index there is the real part of a complex one, which we haven't tested and which can change fast with the wavelength. The mean index rises by 0.2696 from 656 to 486 nm, for an Abbe number of 8.3, which doesn't count, since the crystal absorbs at or near those wavelengths.", "Sunlight (AM1.5G) offers 39.3 mA/cm² above the band gap of 1.21 eV, of which a film 500 nm thick on a mirror, with no reflection at its front, absorbs 29.9. With only the radiative loss of a perfect absorber with that gap, a film's efficiency would be 25.1%. That is as uncertain as the absorption near the edge.", "Without the coupling, by the same functional and shift, absorption would reach 1 per μm at 2.34 eV, which is 0.47 eV above its band gap of 1.87 eV; the spread between polarisations would be 0.38 eV; at 589 nm the absorption would be 0.15 per μm and the index 2.97; a film's efficiency would be 12.8%.", "The shift exceeds the unshifted direct gap with the coupling, so the strength of the absorption near the edge is uncertain.", "The remaining notes are on the crystal's structure and ground state.", "The crystal lies 15 meV per atom above another structure of this formula, one built by analogy with a form of SrLaCuS₃, in space group Pnma."]}, "run_times": {"this_property": ["r²SCAN single point (12 atoms, 36 k-points): 10 s on 4 vCPUs (AMD EPYC).", "HSE06 single point with band energies (12 atoms, 70 k-points, bands at 2 k-points): 26 s on 16 vCPUs (AMD EPYC).", "r²SCAN+SOC single point with band energies (12 atoms, 36 k-points, with a search for the band edges over many further k-points): 16 s on 16 vCPUs (AMD EPYC).", "r²SCAN+SOC single point with independent-particle optics (12 atoms, 150 k-points, 1,200-point k-mesh for the optics, 250 bands): 8.9 min on 16 vCPUs (AMD EPYC).", "r²SCAN single point with independent-particle optics (12 atoms, 150 k-points, 1,200-point k-mesh for the optics, 125 bands): 77 s on 16 vCPUs (AMD EPYC).", "r²SCAN single point with independent-particle optics (12 atoms, 72 k-points, 125 bands, k·p interpolation between the k-points): 91 s on 4 vCPUs (AMD EPYC).", "Together these used 3.0 vCPU-hours."]}}